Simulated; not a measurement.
{"formula": "IrAs3", "space_group": "Im-3", "property": "the elastic constants, and the bulk, shear and Young's moduli", "method": {"name": "small strains, starting from the crystal as relaxed in BLYP", "program": "our DFT code", "run_in": "BLYP", "as_run": ["Our DFT code strained the relaxed crystal, in BLYP."], "in_general": "The cell is strained slightly along each independent direction, its atoms are relaxed, and the elastic constants are read from the stresses, in the ground state's own method and magnetic order. The moduli are Hill's means for a dense polycrystal at 0 K. They say how a perfect crystal gives at first, and nothing of when it yields or breaks. Our DFT code, VASP or ABINIT gives the forces and stresses, and our own scripts fit the constants to them. Outside our DFT code they also relax the atoms, and they correct VASP's stress for its cutoff."}, "notes": ["Our DFT code strained the relaxed crystal, in BLYP."], "values": {"bulk_modulus_in_GPa": 107, "shear_modulus_in_GPa": 76, "Young's_modulus_in_GPa": 185}, "structure": {"cell": {"a": 8.75}, "sites": [["Ir", "8c", 0.25, 0.25, 0.25], ["As", "24g", 0, 0.1453, 0.3472]], "relaxed_in": "BLYP", "starting_structure": "a measured one from the Crystallography Open Database"}, "notes_on_the_results": {"notes": ["Elastic constants in GPa (atoms relaxed under strains of about 2%): C₁₁ = 216, C₁₂ = 52.2, C₄₄ = 72.8.", "A polycrystal, by Hill's mean: bulk modulus 107 GPa, shear modulus 76.4 GPa, Young's modulus 185 GPa, Poisson's ratio 0.21."]}, "run_times": {"this_calculation": ["Our DFT code, BLYP relaxation in a fixed cell for the elastic constants, 2 runs (16 atoms, 9×9×9 k-mesh): 69 s (4 steps) and 85 s (5 steps) on 16 vCPUs (AMD EPYC)."]}}